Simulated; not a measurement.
{"material": "PtSi on c-BN(110)", "family": "contacts to nitride semiconductors", "design": {"semiconductor": "c-BN", "face": "(110)", "contact": "PtSi"}, "name": "PtSi on c-BN(110)", "semiconductor": "c-BN", "semiconductor_face": "(110)", "contact": "PtSi", "contact_structure": "MnP type", "contact_space_group": "Pnma", "spin": "none, so any magnetic order is left out", "terminating_element": null, "segregated_element": null, "method": "Periodic cells of alternating semiconductor and contact, each with two interfaces and its own orientation of the contact, which takes the strain. The learned potential PET-MAD chose each cell's endings and arrangement. Our DFT code then relaxed all but the semiconductor's middle in r²SCAN (PAW, 480 eV). A barrier joins r²SCAN's Fermi level to the bulk's HSE06 band edges through the electrostatic potential in that middle, with spin–orbit coupling in the valence edge. It and the interface energy are means of the cell's two interfaces. The interface energy is against the bulk semiconductor and the strained contact, whose strain energy is the learned potential's, at the chemical potentials given, which are in the middle of any range that is left free, and against the pure element for any added atoms. That with no reservoir has each cell at the potentials that favour it least, of those that the two crystals allow. A relaxation has settled once its forces are under 0.12 eV/Å and the next step promises under 0.03 eV, or once they are under 0.35 eV/Å and two steps have gained under 0.03 eV.", "check_against_measurements": {"summary": "This method failed its comparison with measurements on such contacts. Against published electron barriers of 13 contacts on GaN and AlN, it was 1.16 eV off (root mean square), though studies of n-type and p-type layers differ by more than that among themselves. Within one study, the difference between two contacts was 1.00 eV off, which is worse than the 0.42 eV of predicting none. AlGaN₂, BN, most compounds and interface energies are unchecked. That comparison came before the search was made to favour stoichiometric faces, and a rerun of most of its cases was still worse than predicting none. The calculated gaps of GaN and AlN are 3.15 and 5.61 eV, against a measured 3.43 (Liu et al., MRS Proceedings) and 6.02 (Physical Review B 82, 075208, 2010). So these values are this method's, and aren't known to be a real contact's.", "properties": {}}, "notes": ["with one cell, the barrier is that of the arrangement found, and another search could give a different one", "every interface is clean and at 0 K; the search lets the outer 3 to 4 Å of each crystal mix, which for a reactive metal can take up most or all of the contact, as that may be only 11 Å thick", "the search is short and can miss the lowest arrangement, and the barriers have no image lowering or band bending", "the k-mesh is shifted to leave out the zone's centre, so states at a band's very edge aren't sampled; a negative barrier means that the Fermi level lies in the band, and its size is rough", "VASP supplied the band edges' small steps from the k-mesh to the true extrema, and the spin–orbit shift", "in choosing the cells, any more or less N than a stoichiometric face has was priced at whichever end of the semiconductor's range of chemical potentials favours it least"], "electron_barrier_eV": 2.49, "hole_barrier_eV": 3.3, "hse06_band_gap_eV": 5.78, "interface_energy_J_per_m2": 3.1, "interface_energy_with_no_reservoir_J_per_m2": 3.1, "values_are": "means over the cells", "cells_without_a_result": 0, "barrier_standard_error_eV": 0.27, "barrier_standard_error_is": "from the 0.27 eV by which such a contact's cells usually scatter", "chemical_potentials_against_the_elements_eV": {"B": -1.32, "N": -1.32, "Pt": -0.69, "Si": -0.69}, "cells": [{"contact_face": "(101)", "contact_strains_percent": [0.0, -6.3], "area_angstrom2": 55.4, "formula": "B96N96Pt24Si24", "electron_barrier_eV": 2.49, "hole_barrier_eV": 3.3, "interface_energy_J_per_m2": 3.1, "k_mesh": [4, 4, 1], "largest_force_eV_per_angstrom": 0.245, "relaxation_settled": true, "thickest_mixed_layer_angstrom": 0.0, "contact_atoms": 48, "contact_atoms_over_3.6_angstrom_from_the_semiconductors": 32, "structure_from_the_learned_potential": {"lattice_angstrom": [[0.0, 7.227, 0.0], [-7.665, 0.0, 0.0], [1.606, 0.002, 33.581]], "species": ["Pt", "Pt", "Si", "Si", "Pt", "Pt", "Pt", "Pt", "Pt", "Pt", "Si", "Si", "Si", "Si", "B", "B", "N", "N", "N", "N", "N", "N", "B", "B", "B", "B", "N", "N", "N", "N", "B", "B", "B", "B", "B", "B", "N", "N", "N", "N", "B", "B", "N", "N", "N", "N", "B", "B", "B", "B", "N", "B", "B", "N", "B", "B", "N", "B", "B", "N", "N", "N", "N", "B", "B", "N", "N", "B", "B", "N", "N", "N", "B", "B", "N", "N", "N", "N", "N", "N", "B", "B", "B", "B", "B", "B", "N", "N", "N", "N", "N", "N", "B", "B", "B", "B", "B", "B", "N", "N", "N", "N", "N", "N", "B", "B", "B", "B", "B", "B", "N", "N", "N", "N", "N", "N", "B", "B", "B", "B", "B", "B", "N", "N", "N", "N", "N", "N", "B", "B", "B", "B", "B", "B", "N", "N", "N", "N", "N", "N", "B", "B", "B", "B", "B", "B", "N", "B", "B", "B", "B", "N", "N", "N", "N", "B", "N", "B", "N", "N", "B", "B", "N", "B", "N", "B", "B", "B", "N", "N", "B", "B", "B", "B", "N", "N", "N", "N", "B", "B", "N", "N", "N", "N", "B", "B", "B", "B", "B", "B", "N", "N", "N", "N", "B", "B", "B", "B", "N", "N", "N", "N", "N", "N", "B", "B", "Si", "Si", "Si", "Si", "Pt", "Pt", "Pt", "Pt", "Pt", "Pt", "Pt", "Si", "Si", "Pt", "Si", "Si", "Si", "Si", "Si", "Si", "Pt", "Pt", "Pt", "Pt", "Pt", "Pt", "Pt", "Pt", "Si", "Si", "Si", "Si", "Si", "Si"], "cartesian_positions_angstrom": [[-3.427, 1.428, -13.556], [-3.426, 5.043, -13.558], [-5.747, 1.32, -13.492], [-5.746, 4.934, -13.494], [-7.31, 3.082, -13.355], [-7.31, 6.696, -13.353], [-4.937, 3.254, -11.877], [-4.939, 6.867, -11.874], [-1.278, 4.85, -11.861], [-1.278, 1.237, -11.858], [-2.648, 3.092, -11.385], [-2.649, 6.705, -11.382], [-7.045, 3.941, -10.879], [-7.047, 0.325, -10.871], [-1.25, 5.464, -9.642], [-1.239, 1.859, -9.641], [-2.583, 2.662, -9.579], [-2.593, 6.272, -9.575], [-5.123, 6.197, -9.569], [-5.116, 2.587, -9.576], [-7.623, 6.334, -9.545], [-7.617, 2.734, -9.55], [-6.404, 5.355, -9.523], [-6.402, 1.751, -9.527], [-3.87, 5.55, -9.321], [-3.862, 1.943, -9.326], [-1.267, 0.9, -8.354], [-1.258, 4.509, -8.352], [-3.834, 4.466, -8.328], [-3.831, 0.863, -8.33], [-2.529, 3.625, -8.31], [-2.534, 0.011, -8.307], [-5.131, 3.58, -8.3], [-5.125, 7.198, -8.298], [-7.659, -0.012, -8.281], [-7.654, 3.594, -8.273], [-6.387, 4.475, -8.24], [-6.385, 0.863, -8.249], [-2.555, 2.704, -7.038], [-2.545, 6.32, -7.032], [-1.272, 1.804, -7.029], [-1.267, 5.412, -7.026], [-5.105, 2.698, -7.008], [-5.102, 6.301, -7.014], [0.001, 2.691, -7.007], [-0.002, 6.31, -7.016], [-6.388, 5.401, -6.988], [-6.381, 1.786, -6.994], [-3.834, 1.806, -6.98], [-3.824, 5.421, -6.987], [-1.275, 0.896, -5.76], [-2.546, 3.609, -5.743], [-2.545, -0.0, -5.738], [-1.28, 4.51, -5.754], [-7.666, 3.608, -5.733], [-7.663, -0.01, -5.733], [-3.83, 0.892, -5.743], [-5.111, -0.008, -5.731], [-5.111, 3.609, -5.724], [-3.827, 4.505, -5.755], [-6.386, 4.503, -5.732], [-6.384, 0.89, -5.734], [-2.55, 2.709, -4.474], [-1.275, 1.801, -4.467], [-1.28, 5.419, -4.464], [-2.56, 6.32, -4.474], [-0.004, 2.706, -4.47], [-3.833, 5.414, -4.464], [-3.827, 1.808, -4.458], [-0.003, 6.316, -4.467], [-5.109, 2.703, -4.465], [-5.107, 6.319, -4.469], [-6.386, 5.416, -4.459], [-6.389, 1.801, -4.46], [-1.278, 4.517, -3.194], [-1.278, 0.903, -3.194], [-6.387, 4.517, -3.194], [-6.387, 0.903, -3.194], [-3.832, 4.517, -3.194], [-3.832, 0.903, -3.194], [0.0, 0.0, -3.194], [0.0, 3.613, -3.194], [-5.11, 0.0, -3.194], [-5.11, 3.613, -3.194], [-2.555, 0.0, -3.194], [-2.555, 3.613, -3.194], [0.0, 6.323, -1.916], [0.0, 2.71, -1.916], [-5.11, 6.323, -1.916], [-5.11, 2.71, -1.916], [-2.555, 6.323, -1.916], [-2.555, 2.71, -1.916], [-6.387, 1.807, -1.916], [-6.387, 5.42, -1.916], [-3.832, 1.807, -1.916], [-3.832, 5.42, -1.916], [-1.278, 1.807, -1.916], [-1.278, 5.42, -1.916], [-6.387, 0.903, -0.639], [-6.387, 4.517, -0.639], [-3.832, 0.903, -0.639], [-3.832, 4.517, -0.639], [-1.278, 0.903, -0.639], [-1.278, 4.517, -0.639], [-5.11, 3.613, -0.639], [-5.11, 7.227, -0.639], [-2.555, 3.613, -0.639], [-2.555, 7.227, -0.639], [0.0, 3.613, -0.639], [0.0, 7.227, -0.639], [-5.11, 2.71, 0.639], [-5.11, 6.323, 0.639], [-2.555, 2.71, 0.639], [-2.555, 6.323, 0.639], [-7.665, 2.71, 0.639], [-7.665, 6.323, 0.639], [-3.832, 5.42, 0.639], [-3.832, 1.807, 0.639], [-1.278, 5.42, 0.639], [-1.278, 1.807, 0.639], [-6.387, 5.42, 0.639], [-6.387, 1.807, 0.639], [-3.832, 4.517, 1.916], [-3.832, 0.903, 1.916], [-1.278, 4.517, 1.916], [-1.278, 0.903, 1.916], [-6.387, 4.517, 1.916], [-6.387, 0.903, 1.916], [-2.555, 0.0, 1.916], [-2.555, 3.613, 1.916], [0.0, 0.0, 1.916], [0.0, 3.613, 1.916], [-5.11, 0.0, 1.916], [-5.11, 3.613, 1.916], [-2.555, 6.323, 3.194], [-2.555, 2.71, 3.194], [0.0, 6.323, 3.194], [0.0, 2.71, 3.194], [-5.11, 6.323, 3.194], [-5.11, 2.71, 3.194], [-1.278, 1.807, 3.194], [-1.278, 5.42, 3.194], [-6.387, 1.807, 3.194], [-6.387, 5.42, 3.194], [-3.832, 1.807, 3.194], [-3.832, 5.42, 3.194], [-1.28, 4.514, 4.468], [-7.665, 3.611, 4.458], [-2.554, 3.611, 4.463], [-2.562, 0.001, 4.461], [-7.668, 0.003, 4.456], [-6.388, 4.515, 4.472], [-1.287, 0.905, 4.47], [-6.386, 0.903, 4.47], [-3.832, 4.512, 4.472], [-5.113, -0.002, 4.465], [-3.841, 0.905, 4.476], [-5.111, 3.615, 4.463], [-7.671, 6.312, 5.725], [-0.002, 2.699, 5.73], [-1.28, 5.418, 5.727], [-1.277, 1.806, 5.732], [-2.566, 6.312, 5.746], [-6.391, 1.795, 5.74], [-2.563, 2.702, 5.752], [-6.39, 5.414, 5.736], [-3.845, 1.807, 5.743], [-3.845, 5.417, 5.737], [-5.115, 6.316, 5.756], [-5.119, 2.703, 5.751], [-2.565, 0.007, 6.976], [-2.565, 3.619, 6.983], [-7.676, -0.017, 6.987], [0.001, 3.596, 6.99], [-1.286, 4.5, 7.007], [-1.291, 0.894, 7.016], [-6.389, 4.506, 7.01], [-6.398, 0.888, 7.016], [-5.131, -0.006, 7.029], [-5.122, 3.609, 7.026], [-3.85, 0.897, 7.035], [-3.844, 4.518, 7.035], [-7.676, 6.294, 8.244], [-7.672, 2.673, 8.244], [-6.41, 5.411, 8.271], [-6.401, 1.796, 8.276], [-1.26, 5.391, 8.298], [-1.265, 1.784, 8.303], [-3.862, 1.822, 8.307], [-3.858, 5.442, 8.307], [-2.554, 6.286, 8.327], [-2.563, 2.674, 8.333], [-5.13, 2.708, 8.355], [-5.136, 6.317, 8.354], [-2.525, 3.748, 9.332], [-2.528, 0.14, 9.324], [-7.653, 7.175, 9.524], [-7.652, 3.563, 9.52], [-6.439, 4.55, 9.548], [-6.436, 0.93, 9.55], [-1.275, 4.398, 9.571], [-1.274, 0.786, 9.57], [-3.807, 0.863, 9.581], [-3.803, 4.474, 9.576], [-5.148, 0.053, 9.64], [-5.15, 3.671, 9.639], [-7.015, 5.765, 10.876], [-7.016, 2.151, 10.874], [-3.747, 4.911, 11.385], [-3.747, 1.298, 11.387], [-5.115, 6.67, 11.858], [-5.116, 3.056, 11.857], [-1.46, 5.07, 11.872], [-1.46, 1.456, 11.872], [-6.744, 4.896, 13.343], [-6.744, 1.282, 13.342], [-2.96, 6.855, 13.552], [-0.64, 3.132, 13.487], [-0.64, 6.746, 13.488], [-2.96, 3.243, 13.552], [-5.217, 6.805, 14.352], [-5.216, 3.192, 14.352], [-3.208, 1.401, 15.12], [-3.209, 5.014, 15.121], [-0.089, 1.354, 15.654], [-0.087, 4.967, 15.654], [-5.455, 1.428, 15.993], [-5.454, 5.042, 15.991], [-1.596, 6.764, 15.982], [-1.596, 3.151, 15.982], [-3.172, 1.344, 17.593], [-3.171, 4.958, 17.593], [-6.981, 6.845, 17.578], [-6.981, 3.231, 17.578], [-4.681, 6.772, 17.921], [-4.68, 3.162, 17.92], [-1.559, 6.817, 18.457], [-1.56, 3.204, 18.458], [-7.23, 1.378, 19.223], [-7.229, 4.992, 19.222]]}, "structure_relaxed_in_r2scan": {"lattice_angstrom": [[0.0, 7.227, 0.0], [-7.665, 0.0, 0.0], [1.527, 0.001, 33.555]], "species": ["Pt", "Pt", "Si", "Si", "Pt", "Pt", "Pt", "Pt", "Pt", "Pt", "Si", "Si", "Si", "Si", "B", "B", "N", "N", "N", "N", "N", "N", "B", "B", "B", "B", "N", "N", "N", "N", "B", "B", "B", "B", "B", "B", "N", "N", "N", "N", "B", "B", "N", "N", "N", "N", "B", "B", "B", "B", "N", "B", "B", "N", "B", "B", "N", "B", "B", "N", "N", "N", "N", "B", "B", "N", "N", "B", "B", "N", "N", "N", "B", "B", "N", "N", "N", "N", "N", "N", "B", "B", "B", "B", "B", "B", "N", "N", "N", "N", "N", "N", "B", "B", "B", "B", "B", "B", "N", "N", "N", "N", "N", "N", "B", "B", "B", "B", "B", "B", "N", "N", "N", "N", "N", "N", "B", "B", "B", "B", "B", "B", "N", "N", "N", "N", "N", "N", "B", "B", "B", "B", "B", "B", "N", "N", "N", "N", "N", "N", "B", "B", "B", "B", "B", "B", "N", "B", "B", "B", "B", "N", "N", "N", "N", "B", "N", "B", "N", "N", "B", "B", "N", "B", "N", "B", "B", "B", "N", "N", "B", "B", "B", "B", "N", "N", "N", "N", "B", "B", "N", "N", "N", "N", "B", "B", "B", "B", "B", "B", "N", "N", "N", "N", "B", "B", "B", "B", "N", "N", "N", "N", "N", "N", "B", "B", "Si", "Si", "Si", "Si", "Pt", "Pt", "Pt", "Pt", "Pt", "Pt", "Pt", "Si", "Si", "Pt", "Si", "Si", "Si", "Si", "Si", "Si", "Pt", "Pt", "Pt", "Pt", "Pt", "Pt", "Pt", "Pt", "Si", "Si", "Si", "Si", "Si", "Si"], "cartesian_positions_angstrom": [[-3.421, 1.446, -13.536], [-3.421, 5.059, -13.536], [-5.716, 1.395, -13.398], [-5.715, 5.008, -13.398], [-7.27, 3.16, -13.393], [-7.27, 6.773, -13.393], [-4.932, 3.295, -11.841], [-4.932, 6.908, -11.84], [-1.268, 4.894, -11.865], [-1.268, 1.28, -11.865], [-2.652, 3.137, -11.401], [-2.651, 6.75, -11.4], [-7.064, 3.948, -10.886], [-7.065, 0.334, -10.886], [-1.246, 5.478, -9.672], [-1.245, 1.864, -9.672], [-2.596, 2.674, -9.575], [-2.597, 6.288, -9.573], [-5.113, 6.211, -9.567], [-5.117, 2.6, -9.568], [-7.622, 6.355, -9.542], [-7.623, 2.742, -9.543], [-6.408, 5.371, -9.535], [-6.41, 1.757, -9.536], [-3.863, 5.546, -9.347], [-3.866, 1.937, -9.347], [-1.268, 0.906, -8.348], [-1.268, 4.52, -8.349], [-3.833, 4.487, -8.312], [-3.835, 0.876, -8.314], [-2.537, 3.633, -8.328], [-2.538, 0.021, -8.326], [-5.13, 3.593, -8.316], [-5.129, 7.206, -8.315], [-7.655, -0.002, -8.285], [-7.657, 3.61, -8.286], [-6.386, 4.487, -8.247], [-6.384, 0.876, -8.246], [-2.554, 2.712, -7.035], [-2.551, 6.325, -7.035], [-1.275, 1.804, -7.046], [-1.274, 5.417, -7.046], [-5.108, 2.697, -7.013], [-5.108, 6.311, -7.01], [-0.005, 2.698, -7.011], [-0.003, 6.312, -7.009], [-6.388, 5.401, -7.008], [-6.389, 1.789, -7.007], [-3.833, 1.81, -7.0], [-3.832, 5.426, -7.001], [-1.279, 0.899, -5.756], [-2.549, 3.614, -5.753], [-2.549, 0.0, -5.752], [-1.277, 4.511, -5.756], [-7.669, 3.603, -5.744], [-7.669, -0.007, -5.745], [-3.831, 0.9, -5.743], [-5.112, -0.006, -5.74], [-5.112, 3.61, -5.744], [-3.831, 4.514, -5.746], [-6.39, 4.508, -5.728], [-6.388, 0.894, -5.728], [-2.553, 2.71, -4.472], [-1.278, 1.804, -4.477], [-1.277, 5.418, -4.477], [-2.554, 6.322, -4.472], [0.001, 2.704, -4.464], [-3.831, 5.421, -4.468], [-3.831, 1.81, -4.467], [-0.0, 6.32, -4.466], [-5.109, 2.71, -4.465], [-5.109, 6.32, -4.462], [-6.388, 5.416, -4.466], [-6.385, 1.802, -4.467], [-1.278, 4.517, -3.194], [-1.278, 0.903, -3.194], [-6.387, 4.517, -3.194], [-6.387, 0.903, -3.194], [-3.832, 4.517, -3.194], [-3.832, 0.903, -3.194], [0.0, 0.0, -3.194], [0.0, 3.613, -3.194], [-5.11, 0.0, -3.194], [-5.11, 3.613, -3.194], [-2.555, 0.0, -3.194], [-2.555, 3.613, -3.194], [0.0, 6.323, -1.916], [0.0, 2.71, -1.916], [-5.11, 6.323, -1.916], [-5.11, 2.71, -1.916], [-2.555, 6.323, -1.916], [-2.555, 2.71, -1.916], [-6.387, 1.807, -1.916], [-6.387, 5.42, -1.916], [-3.832, 1.807, -1.916], [-3.832, 5.42, -1.916], [-1.278, 1.807, -1.916], [-1.278, 5.42, -1.916], [-6.387, 0.903, -0.639], [-6.387, 4.517, -0.639], [-3.832, 0.903, -0.639], [-3.832, 4.517, -0.639], [-1.278, 0.903, -0.639], [-1.278, 4.517, -0.639], [-5.11, 3.613, -0.639], [-5.11, 7.227, -0.639], [-2.555, 3.613, -0.639], [-2.555, 7.227, -0.639], [0.0, 3.613, -0.639], [0.0, 7.227, -0.639], [-5.11, 2.71, 0.639], [-5.11, 6.323, 0.639], [-2.555, 2.71, 0.639], [-2.555, 6.323, 0.639], [-7.665, 2.71, 0.639], [-7.665, 6.323, 0.639], [-3.832, 5.42, 0.639], [-3.832, 1.807, 0.639], [-1.278, 5.42, 0.639], [-1.278, 1.807, 0.639], [-6.387, 5.42, 0.639], [-6.387, 1.807, 0.639], [-3.832, 4.517, 1.916], [-3.832, 0.903, 1.916], [-1.278, 4.517, 1.916], [-1.278, 0.903, 1.916], [-6.387, 4.517, 1.916], [-6.387, 0.903, 1.916], [-2.555, 0.0, 1.916], [-2.555, 3.613, 1.916], [0.0, 0.0, 1.916], [0.0, 3.613, 1.916], [-5.11, 0.0, 1.916], [-5.11, 3.613, 1.916], [-2.555, 6.323, 3.194], [-2.555, 2.71, 3.194], [0.0, 6.323, 3.194], [0.0, 2.71, 3.194], [-5.11, 6.323, 3.194], [-5.11, 2.71, 3.194], [-1.278, 1.807, 3.194], [-1.278, 5.42, 3.194], [-6.387, 1.807, 3.194], [-6.387, 5.42, 3.194], [-3.832, 1.807, 3.194], [-3.832, 5.42, 3.194], [-1.276, 4.517, 4.465], [-7.664, 3.61, 4.466], [-2.556, 3.618, 4.467], [-2.556, 0.0, 4.469], [-7.664, -0.004, 4.467], [-6.388, 4.516, 4.466], [-1.278, 0.901, 4.463], [-6.388, 0.903, 4.467], [-3.834, 4.52, 4.475], [-5.111, 0.0, 4.476], [-3.832, 0.902, 4.471], [-5.11, 3.614, 4.476], [-7.664, 6.319, 5.734], [0.001, 2.702, 5.728], [-1.274, 5.416, 5.745], [-1.276, 1.804, 5.74], [-2.554, 6.323, 5.749], [-6.381, 1.803, 5.745], [-2.556, 2.712, 5.746], [-6.384, 5.413, 5.746], [-3.837, 1.809, 5.749], [-3.837, 5.426, 5.754], [-5.11, 6.321, 5.756], [-5.106, 2.71, 5.758], [-2.555, 0.011, 7.002], [-2.557, 3.624, 7.001], [-7.663, -0.012, 7.012], [-0.002, 3.596, 7.008], [-1.281, 4.508, 7.018], [-1.28, 0.897, 7.012], [-6.386, 4.506, 7.012], [-6.38, 0.895, 7.009], [-5.108, 0.002, 7.044], [-5.111, 3.616, 7.048], [-3.833, 0.913, 7.034], [-3.835, 4.524, 7.034], [-7.665, 6.298, 8.251], [-7.668, 2.685, 8.251], [-6.393, 5.422, 8.284], [-6.395, 1.808, 8.284], [-1.258, 5.407, 8.318], [-1.259, 1.789, 8.318], [-3.849, 1.833, 8.326], [-3.853, 5.445, 8.324], [-2.557, 6.298, 8.314], [-2.552, 2.688, 8.314], [-5.119, 2.719, 8.351], [-5.12, 6.335, 8.35], [-2.52, 3.75, 9.348], [-2.52, 0.131, 9.348], [-7.636, 7.186, 9.536], [-7.638, 3.571, 9.538], [-6.427, 4.56, 9.544], [-6.424, 0.946, 9.545], [-1.267, 4.413, 9.569], [-1.269, 0.796, 9.571], [-3.785, 0.877, 9.576], [-3.788, 4.491, 9.574], [-5.136, 0.068, 9.673], [-5.14, 3.68, 9.673], [-6.981, 5.762, 10.889], [-6.981, 2.148, 10.889], [-3.728, 4.947, 11.403], [-3.727, 1.334, 11.403], [-5.11, 6.704, 11.866], [-5.11, 3.09, 11.866], [-1.446, 5.1, 11.84], [-1.445, 1.489, 11.839], [-6.771, 4.965, 13.392], [-6.771, 1.352, 13.393], [-2.954, 6.864, 13.536], [-0.659, 3.2, 13.402], [-0.659, 6.813, 13.4], [-2.954, 3.25, 13.536], [-5.205, 6.823, 14.344], [-5.206, 3.21, 14.344], [-3.221, 1.413, 15.103], [-3.221, 5.026, 15.103], [-0.125, 1.355, 15.677], [-0.125, 4.968, 15.677], [-5.492, 1.431, 15.973], [-5.492, 5.044, 15.973], [-1.632, 6.764, 15.994], [-1.632, 3.151, 15.994], [-3.213, 1.343, 17.56], [-3.214, 4.957, 17.56], [-7.019, 6.85, 17.582], [-7.019, 3.237, 17.582], [-4.721, 6.774, 17.876], [-4.721, 3.161, 17.876], [-1.626, 6.834, 18.451], [-1.626, 3.22, 18.451], [-7.306, 1.404, 19.212], [-7.306, 5.017, 19.212]]}}], "run_times": ["structure search with the learned potential PET-MAD (240 atoms): 1,671 s on 16 vCPUs (AMD EPYC).", "r²SCAN relaxation in our DFT code (240 atoms): 272 s on 16 vCPUs (AMD EPYC).", "r²SCAN single point in our DFT code (240 atoms): 533 s on 16 vCPUs (AMD EPYC)."]}